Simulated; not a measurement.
{"formula": "C4N4S3", "space_group": "Pbcn", "property": "Bader charges", "method": {"name": "r²SCAN+rVV10, with Bader's analysis of the density", "program": "our DFT code", "known_error": "In our tests on over 100 crystals, our DFT code's and VASP's mean charges of an element differed by 0.01 e in the median, and by about 0.3 e at most, in perchlorates, where our DFT code's match a calculation with all the electrons."}, "notes": ["Sites are numbered by element in the order of the structure's list, and are given only where an element's atoms differ by 0.05 e or more.", "A Bader charge is not an oxidation state: in a salt it's usually smaller, and in an alloy it also counts how the atoms share the space.", "Our own script averages the atoms' charges, and gives any maximum of the density on a bond between two like atoms of a non-metal or metalloid to those atoms.", "The remaining notes are on the crystal's structure and ground state.", "In a crystal of molecules, the gap in r²SCAN+rVV10 was typically 35 to 45% narrower than by G₀W₀ in our tests."], "structure": {"cell": {"a": 3.774, "b": 16.702, "c": 10.761}, "sites": [["C", "8d", 0.0888, 0.086, 0.193], ["C", "8d", 0.1835, 0.0105, 0.1425], ["N", "8d", 0.164, 0.2482, 0.1389], ["N", "8d", 0.231, 0.4493, 0.1017], ["S", "4c", 0, 0.2959, 0.25], ["S", "8d", 0.2355, 0.1593, 0.0935]], "relaxed_in": "r²SCAN+rVV10", "starting_structure": "a measured one from the Crystallography Open Database"}, "values": {"mean_charges_e": {"C": 0.43, "N": -1.41, "S": 1.31}, "charges_of_unlike_sites_e": {"C1": -0.1, "C2": 0.95, "N1": -1.6, "N2": -1.22, "S1": 1.76, "S2": 1.08}, "mean_basin_volumes_Å3": {"C": 9.3, "N": 18.6, "S": 19.4}}, "ground_state": {"method": "r²SCAN+rVV10", "program": "our DFT code", "energy_above_hull_meV_per_atom": 564, "magnetic_order": "none"}, "notes_on_the_results": {"notes": ["The remaining notes are on the crystal's structure and ground state.", "Its volume ends 5% smaller than in the measured structure from which it began. The calculation leaves out thermal and zero-point expansion."]}, "run_times": {"this_property": ["Our DFT code, r²SCAN+rVV10 single point with Bader charges (44 atoms, 60 k-points): 27 s on 16 vCPUs (Intel Xeon)."]}}